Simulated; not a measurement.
{"formula": "MoPd4", "space_group": "I4/m", "property": "electric field gradients and quadrupole couplings", "method": {"name": "r²SCAN", "program": "our DFT code", "known_error": "In our tests on 74 crystals, 83 quadrupole couplings of various elements lay typically 10% from the measured ones, and within 25% four times in five, though small ones can be far off."}, "notes": ["The gradients are for atoms at rest. Vzz is the tensor's principal value of largest size. A coupling is the size of eQVzz/h, for the isotope's tabulated quadrupole moment Q (Stone, IAEA, INDC(NDS)-0833, 2021).", "The gradient at Pd is what is left of large parts that cancel. In our repeats of gradients over 0.3 × 10²¹ V/m² that passed our other checks, our DFT code's and VASP's sizes differed by over a quarter at 3 of 36 sites of Pd and 12 of 55 of Pt."], "caution": "Some of these results are doubtful; see the notes after them.", "structure": {"cell": {"a": 6.209, "c": 3.842}, "sites": [["Mo", "2a", 0, 0, 0], ["Pd", "8h", 0.2054, 0.3979, 0]], "relaxed_in": "r²SCAN", "starting_structure": "a calculated one from the Open Quantum Materials Database"}, "values": {"sites": {"Mo": {"Vzz_1e21_V_per_m2": -1.72, "asymmetry": 0.0, "Vzz_axis": "along c", "isotope": "95Mo", "quadrupole_coupling_size_MHz": 0.914, "highest_NQR_line_MHz": 0.274}, "Pd": {"Vzz_1e21_V_per_m2": -4.61, "asymmetry": 0.28, "isotope": "105Pd", "quadrupole_coupling_size_MHz": 73.6, "highest_NQR_line_MHz": 21.7}}}, "ground_state": {"method": "r²SCAN", "program": "our DFT code", "energy_above_hull_meV_per_atom": 11, "magnetic_order": "none"}, "notes_on_the_results": {"notes": ["By Löwdin's projections, Mo's d orbitals hold 5.08 electrons, and dxy + dx²−y² − (dxz + dyz)/2 − dz² is −0.04, with z along the axis of Vzz. These counts move charge from anions to cations, so they compare only between sites with like neighbours, and to about 0.03 electron. A positive imbalance makes Vzz more positive, but uneven p orbitals, which aren't counted, often outweigh it.", "At Pd, a coarser mesh of k-points may change the gradient by up to a quarter, or by 0.04 × 10²¹ V/m² where it is small."]}, "run_times": {"this_property": ["Our DFT code, r²SCAN single point with electric field gradients (5 atoms, 5,324 k-points): 11 s on 16 vCPUs (AMD EPYC).", "Our DFT code, r²SCAN single point with electric field gradients (5 atoms, 2,592 k-points): 15 s on 4 vCPUs (AMD EPYC).", "Our DFT code, r²SCAN single point (5 atoms, 1,215 k-points): 11 s on 4 vCPUs (AMD EPYC).", "Together these used 4.7 vCPU-minutes."]}}